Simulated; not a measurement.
{"formula": "NaTmS2", "space_group": "R-3m", "property": "lattice thermal conductivity", "of": {"temperature_K": 300}, "method": {"name": "the phonons' Boltzmann equation with three-phonon, four-phonon and isotope scattering, and wave-like tunnelling between branches, on forces from r²SCAN", "program": "Our DFT code, phono3py 4.13 and FourPhonon 1.3, with our own scripts for the force constants", "known_error": "In our test of r²SCAN near 300 K on 44 crystals that are bonded in three dimensions, it lay typically 13% above single crystals' measured values and 50% above polycrystals', and one in ten was off by a factor of 2."}, "notes": ["The conductivity is a mean over directions, for the perfect lattice as it is at 0 K, whether or not that survives to this temperature.", "The force constants were fitted to the forces in 108 randomly displaced supercells, with Born charges found by perturbation theory in our DFT code with r²SCAN.", "The strongest bonds set the cubic forces' share, which says little of a loosely held atom.", "The carriers' medians are weighted by the heat that each mode carries, and that of the free path needn't be the product of the other two. These medians follow whichever modes still carry the heat, so more scattering can raise them.", "The carriers' speed along a direction is only its part that way, and the figures that name no direction are of the mean.", "Branches are counted from the lowest at each wavevector.", "The phonons' mesh has 3,969 wavevectors, and a listed mode's share of the heat is that of all its equivalent wavevectors together. The modes nearest Γ also stand for the longer waves that the mesh misses, so their shares, and those of the lowest frequencies, depend on the mesh.", "Tunnelling between branches is in the conductivity, and is left out of the shares of the heat and of the medians.", "The grains' walls are taken to scatter every phonon. The values by axis within one grain include tunnelling.", "The 4f levels of Tm, which scatter phonons and hold heat in a real crystal, are left out.", "Wavevectors q are in the reciprocal axes of the conventional cell.", "Our tests of these vibrations against measurement had no crystal with a partly filled 4f shell in the core.", "The remaining notes are on the crystal's structure and ground state.", "Tm is calculated as trivalent, with its 4f electrons held in the core, so their moment and levels are left out. Its PAW file is pslibrary's, regenerated with an added f projector that was set by agreement with VASP.", "Tm's empty 4f level may really lie below the conduction band, and narrow the gap.", "The gap in r²SCAN is usually too narrow, unless a real 4f level lies inside it."], "caution": "The crystal's structure or ground state is in some doubt; see the notes after the results.", "structure": {"cell": {"a": 3.912, "c": 19.817}, "sites": [["Na", "3a", 0, 0, 0], ["Tm", "3b", 0, 0, 0.5], ["S", "6c", 0, 0, 0.2418]], "relaxed_in": "r²SCAN", "starting_structure": "a measured one from the Crystallography Open Database"}, "values": {"conductivity_W_per_m_K": 4.5, "conductivity_by_axis_W_per_m_K": {"a": 5.6, "b": 5.6, "c": 2.3}, "isotopically_pure_conductivity_W_per_m_K": 4.5, "conductivity_in_100_nm_grains_W_per_m_K": 3.2, "conductivity_by_axis_within_one_100_nm_grain_W_per_m_K": {"a": 4.3, "b": 4.3, "c": 1.1}, "frequency_below_which_heat_is_carried_in_100_nm_grains_cm-1": {"50%": 79, "90%": 162}, "percent_of_heat_by_the_lowest_three_branches_in_100_nm_grains": 85, "lattice_thermal_diffusivity_mm2_per_s": 2.6, "isochoric_heat_capacity_MJ_per_m3_K": 1.76, "heat_carriers": {"median_free_path_nm": 20, "median_speed_km_per_s": 2.3, "median_lifetime_ps": 9.4, "percent_of_heat_capacity_that_carries_half_the_heat": 2.8}, "heat_carriers_along_the_best_direction": {"median_speed_km_per_s": 1.6, "median_lifetime_ps": 9.0, "percent_of_heat_capacity_that_carries_half_the_heat": 2.2}, "heat_carriers_along_the_worst_direction": {"median_speed_km_per_s": 1.9, "median_lifetime_ps": 31, "percent_of_heat_capacity_that_carries_half_the_heat": 0.09}, "frequency_below_which_heat_is_carried_cm-1": {"50%": 68, "90%": 137}, "percent_of_heat_by_frequency_cm-1": {"0 to 25": 17, "25 to 50": 18, "50 to 75": 21, "75 to 100": 23, "100 to 125": 10, "125 to 150": 3, "150 to 175": 2, "175 to 200": 1, "200 to 225": 2, "over 225": 4}, "percent_of_heat_by_branch": {"1": 18, "2": 34, "3": 38, "4": 2, "5": 2, "6": 1, "7 to 12": 6}, "modes_that_carry_the_most_heat": [{"branch": 3, "at": "q = (1/21, 0, 0)", "equivalent_wavevectors": 6, "frequency_cm-1": 24, "speed_km_per_s": 5.0, "lifetime_ps": 59, "percent_of_heat": 3.9}, {"branch": 2, "at": "q = (1/21, 0, 1/3)", "equivalent_wavevectors": 6, "frequency_cm-1": 19, "speed_km_per_s": 2.6, "lifetime_ps": 160, "percent_of_heat": 3.1}, {"branch": 3, "at": "q = (0, 0, 1/3)", "equivalent_wavevectors": 2, "frequency_cm-1": 22, "speed_km_per_s": 3.9, "lifetime_ps": 160, "percent_of_heat": 3.0}, {"branch": 1, "at": "q = (0, 1/21, 1/3)", "equivalent_wavevectors": 6, "frequency_cm-1": 20, "speed_km_per_s": 2.6, "lifetime_ps": 120, "percent_of_heat": 2.3}, {"branch": 2, "at": "q = (1/21, 0, 0)", "equivalent_wavevectors": 6, "frequency_cm-1": 14, "speed_km_per_s": 3.0, "lifetime_ps": 62, "percent_of_heat": 1.5}, {"branch": 1, "at": "q = (1/21, 0, 1/3)", "equivalent_wavevectors": 6, "frequency_cm-1": 19, "speed_km_per_s": 2.5, "lifetime_ps": 77, "percent_of_heat": 1.3}, {"branch": 3, "at": "q = (0, 1/21, 1/3)", "equivalent_wavevectors": 6, "frequency_cm-1": 30, "speed_km_per_s": 4.0, "lifetime_ps": 27, "percent_of_heat": 1.2}, {"branch": 3, "at": "q = (1/21, 1/21, 0)", "equivalent_wavevectors": 6, "frequency_cm-1": 40, "speed_km_per_s": 4.8, "lifetime_ps": 23, "percent_of_heat": 1.1}], "heat_capacity_weighted_anharmonic_linewidth_percent_of_frequency": 1.9, "cubic_forces_at_classical_thermal_displacements_percent_of_harmonic": 20, "four_phonon_percent_of_heat_carrying_phonons_scattering": 9, "tunnelling_percent_of_conductivity": 2}, "ground_state": {"method": "r²SCAN", "program": "our DFT code", "energy_above_hull_meV_per_atom": 0, "magnetic_order_without_4f_moments": "none"}, "notes_on_the_results": {"notes": ["The conductivity would be 12% higher without four-phonon scattering, and 2% lower in the relaxation-time approximation.", "Our own correction for the longest sound waves, which phono3py's mesh samples poorly, gives 7% of the conductivity.", "By the fitted force constants, the lowest optical mode at Γ is 123 cm⁻¹, moving the atoms mostly perpendicular to c, with 76% of its kinetic energy on Na and 20% on Tm; and the lowest mode of the waves that double the cell, at q = (0, 0, 3/2), is 41 cm⁻¹, moving the atoms mostly perpendicular to c, with 80% of its kinetic energy on Tm and 20% on S. A mode can be low because its atoms are heavy, so these shares needn't show which atom is held most loosely.", "A separate calculation of its harmonic spectrum, by frozen waves, found no imaginary mode at its own wavevectors.", "The remaining notes are on the crystal's structure and ground state.", "Learned potentials relaxed some other structures of this formula and put them higher, and DFT didn't calculate them, so one may still be lower."]}, "run_times": {"this_property": ["Drawing of randomly displaced supercells: 1 s on 4 vCPUs (Intel Xeon).", "Our DFT code, r²SCAN single point, 104 runs: from 11 s (16 atoms, 18 k-points) to 36 s (32 atoms, 12 k-points) on 4 vCPUs (AMD EPYC), summing to 37 min.", "Our DFT code, r²SCAN single point, 8 runs: from 10 s (28 atoms, 18 k-points) to 18 s (32 atoms, 24 k-points) on 16 vCPUs (AMD EPYC), summing to 1.9 min.", "Our DFT code, r²SCAN DFPT permittivity and Born charges with their ground state (4 atoms, 108 k-points, 256-point k-mesh for the field's response in a reduced basis, 400-point k-mesh for the sum of the electric susceptibility): 71 s on 4 vCPUs (AMD EPYC).", "phono3py and FourPhonon, phonon Boltzmann transport with three-phonon scattering and randomly sampled four-phonon processes, after a fit of force constants to given forces (4 atoms, 3,969 three-phonon q-points): 3.3 min on 16 vCPUs (AMD EPYC).", "Together these used 3.9 vCPU-hours."]}}